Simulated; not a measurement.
{"formula": "Na4PdP2S8", "space_group": "P-1", "property": "orbital make-up of the electronic states", "method": {"name": "r²SCAN, with Löwdin's projections of the states", "program": "our DFT code", "known_error": "In our tests on 61 crystals, our DFT code and VASP agreed within 0.05 eV on a centre and 1 point on a share nine times in ten, but another choice of orbitals often changes a share by 10 to 60% of itself, and typically moves a centre by 0.1 eV, or by 0.3 for an early metal's d and 0.7 for a metal's p."}, "notes": ["Our DFT code projects the states on free atoms' orbitals, made orthogonal by Löwdin's method, and our own script averages over energy, so counts and shares are approximate.", "A shell's centre is the mean energy of the middle 80% of its filled states, over all its element's atoms, and its marks are the means around their 10% and 90% points. Its count includes its share of the bonds, so a formally empty shell has one too.", "Energies are from the valence-band top, and states are counted down to −12 eV, or −17 for P 3p and S 3p. A shell may have gaps between its marks, so its centre is a mean and needn't be a level. Weight in a distant band can pull a mark far out, and the centre too.", "The shares of the highest filled and the lowest empty state are means over any states that are degenerate with them. Those within 0.3 eV can differ, since a flatter band nearby can outweigh that state.", "The rest of the states lies in shells that aren't named, such as most elements' outer s, or in no orbital, as between the atoms. Most metals' empty p shells aren't projected on, so their neighbours' counts and shares take in part of that weight.", "The remaining notes are on the crystal's structure and ground state.", "The gap in r²SCAN is typically 20 to 30% too narrow, by our tests."], "values": {"filled_shells": {"Pd 4d": {"electrons_per_atom": 8.9, "centre_eV": -2.18, "lower_mark_eV": -4.7, "upper_mark_eV": -0.5}, "P 3p": {"electrons_per_atom": 2.8, "centre_eV": null, "lower_mark_eV": null, "upper_mark_eV": -3.9}, "S 3p": {"electrons_per_atom": 4.7, "centre_eV": -2.46, "lower_mark_eV": -5.8, "upper_mark_eV": -0.6}}, "shares_within_0.3_eV_of_the_valence_band_top_percent": {"S 3p": 73, "Pd 4d": 25, "the rest": 2}, "shares_within_0.3_eV_of_the_conduction_band_bottom_percent": {"S 3p": 53, "Pd 4d": 31, "P 3p": 3, "the rest": 13}, "shares_of_the_highest_filled_state_percent": {"S 3p": 78, "Pd 4d": 20, "the rest": 1}, "shares_of_the_lowest_empty_state_percent": {"S 3p": 50, "Pd 4d": 32, "P 3p": 5, "the rest": 13}}, "structure": {"cell": {"a": 5.997, "b": 6.96, "c": 8.129, "alpha": 89.21, "beta": 87.77, "gamma": 88.42}, "sites": [["Na", "2i", 0.2514, 0.8288, 0.5532], ["Na", "2i", 0.2602, 0.398, 0.1379], ["Pd", "1a", 0, 0, 0], ["P", "2i", 0.1848, 0.2807, 0.7247], ["S", "2i", 0.1406, 0.7952, 0.2087], ["S", "2i", 0.2449, 0.5475, 0.8061], ["S", "2i", 0.2539, 0.2372, 0.4832], ["S", "2i", 0.3412, 0.0728, 0.8686]], "relaxed_in": "r²SCAN", "starting_structure": "a calculated one from the Open Quantum Materials Database"}, "ground_state": {"method": "r²SCAN", "program": "our DFT code", "energy_above_hull_meV_per_atom": 0, "magnetic_order": "none"}, "notes_on_the_results": {"notes": ["Part of P 3p lies far down, among the s bands, which pull its lower mark down to −13.0 eV, and can pull its centre too, which comes out at −7.75 eV, so neither is given as a value."]}, "run_times": {"this_property": ["Our DFT code, r²SCAN single point with density of states (15 atoms, 60 k-points, 560-point k-mesh for the density of states): 45 s on 16 vCPUs (Intel Xeon)."]}}